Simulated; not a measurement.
{"formula": "LaLuO2", "space_group": "R-3m", "property": "Bader charges", "method": {"name": "r²SCAN, with Bader's analysis of the density", "program": "our DFT code", "known_error": "In our tests on over 100 crystals, our DFT code's and VASP's mean charges of an element differed by 0.01 e in the median, and by about 0.3 e at most, in perchlorates, where our DFT code's match a calculation with all the electrons."}, "notes": ["A Bader charge is not an oxidation state: in a salt it's usually smaller, and in an alloy it also counts how the atoms share the space.", "Our own script averages the atoms' charges, and gives any maximum of the density on a bond between two like atoms of a non-metal or metalloid to those atoms.", "Electrons between the atoms, as in an electride, count as an atom's unless the density has a maximum there."], "values": {"mean_charges_e": {"La": 0.93, "Lu": 2.03, "O": -1.48}, "mean_basin_volumes_Å3": {"La": 22.9, "Lu": 12.1, "O": 12.6}}, "structure": {"cell": {"a": 3.396, "c": 18.075}, "sites": [["La", "3a", 0, 0, 0], ["Lu", "3b", 0, 0, 0.5], ["O", "6c", 0, 0, 0.229]], "relaxed_in": "r²SCAN", "starting_structure": "a calculated one from the Alexandria database"}, "ground_state": {"method": "r²SCAN", "program": "our DFT code", "energy_above_hull_meV_per_atom": 65, "magnetic_order": "none"}, "run_times": {"this_property": ["Our DFT code, r²SCAN single point with Bader charges (4 atoms, 4,000 k-points): 28 s on 4 vCPUs (AMD EPYC)."]}}